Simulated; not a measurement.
{"formula": "Na2SrCl4", "space_group": "Cmcm", "property": "electric field gradients and quadrupole couplings", "method": {"name": "r²SCAN+rVV10", "program": "dft", "known_error": "In our tests on 74 crystals, 83 quadrupole couplings of various elements lay typically 10% from the measured ones, and within 25% four times in five, though small ones can be far off."}, "notes": ["The gradients are for atoms at rest. Vzz is the tensor's principal value of largest size. A coupling is the size of eQVzz/h, for the isotope's tabulated quadrupole moment Q (Stone, IAEA, INDC(NDS)-0833, 2021). A site's number counts its element's sites in the structure's order.", "The remaining notes are on the crystal's structure and ground state.", "The gap of a halide in r²SCAN+rVV10 is typically 25 to 35% too narrow, by our tests."], "caution": "Some of these results are doubtful; see the notes after them.", "values": {"sites": {"Na": {"Vzz_1e21_V_per_m2": -0.33, "asymmetry": 0.67, "isotope": "23Na", "quadrupole_coupling_size_MHz": 0.836, "highest_NQR_line_MHz": 0.448}, "Sr": {"Vzz_1e21_V_per_m2": 4.3, "asymmetry": 0.99, "isotope": "87Sr", "quadrupole_coupling_size_MHz": 31.7, "highest_NQR_line_MHz": 4.84}, "Cl1": {"Vzz_1e21_V_per_m2": 1.03, "asymmetry": 0.61, "Vzz_axis": "at 82° to its shortest bond (to Na)", "isotope": "35Cl", "quadrupole_coupling_size_MHz": 2.04, "highest_NQR_line_MHz": 1.08}, "Cl2": {"Vzz_1e21_V_per_m2": 1.4, "asymmetry": 0.17, "Vzz_axis": "along b", "isotope": "35Cl", "quadrupole_coupling_size_MHz": 2.77, "highest_NQR_line_MHz": 1.39}, "Cl3": {"Vzz_1e21_V_per_m2": -3.51, "asymmetry": 0.25, "Vzz_axis": "at 13° to its shortest bond (to Na)", "isotope": "35Cl", "quadrupole_coupling_size_MHz": 6.92, "highest_NQR_line_MHz": 3.5}}}, "structure": {"cell": {"a": 3.988, "b": 12.873, "c": 13.218}, "sites": [["Na", "8f", 0, 0.3701, 0.0631], ["Sr", "4c", 0, 0.1159, 0.25], ["Cl", "4a", 0, 0, 0], ["Cl", "4c", 0, 0.4551, 0.25], ["Cl", "8f", 0, 0.2771, 0.6207]], "relaxed_in": "r²SCAN+rVV10", "starting_structure": "a calculated one from the Alexandria database"}, "ground_state": {"method": "r²SCAN+rVV10", "program": "dft", "energy_above_hull_meV_per_atom": 29, "magnetic_order": "none"}, "notes_on_the_results": {"notes": ["By Löwdin's projections, Cl1's p orbital along the axis of Vzz holds 1.89 electrons, and the two across it 1.92 each on average; Cl2's p orbital along the axis of Vzz holds 1.85 electrons, and the two across it 1.87 each on average; Cl3's p orbital along the axis of Vzz holds 1.90 electrons, and the two across it 1.86 each on average. These counts move charge from anions to cations, so they compare only between sites with like neighbours, and to about 0.03 electron. In our tests an imbalance of under 0.2 electron followed the gradient poorly.", "Where the asymmetry is near 1, Vzz's sign and axis say little.", "The remaining notes are on the crystal's structure and ground state.", "Learned potentials relaxed some other structures of this formula and put them higher, and DFT didn't calculate them, so one may still be lower."]}, "run_times": {"this_property": ["r²SCAN+rVV10 single point with electric field gradients (14 atoms, 180 k-points): 8 s on 16 vCPUs (Intel Xeon).", "r²SCAN+rVV10 single point (14 atoms, 180 k-points): 11 s on 16 vCPUs (Intel Xeon).", "Together these used 5.1 vCPU-minutes."]}}